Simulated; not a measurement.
{"formula": "Tl3Bi3NpSe8", "space_group": "R-3m", "property": "effective masses", "method": {"name": "r²SCAN+rVV10 without spin–orbit coupling or phonons, as the bare bands' conductivity masses, averaged over each edge's carriers at 300 K", "program": "The DFT code and BoltzTraP2 26.3.1", "known_error": "We have no test on magnets or on f bands, whose masses depend strongly on the functional."}, "notes": ["A carrier's mass is the harmonic mean over directions.", "The distance to the next band is the least at one k-point, among the states within 0.1 eV of the edge.", "The moments are held in their order, which a real crystal may have lost at 300 K. Another order, even of nearly the same energy, can halve or double a heavy mass.", "In reality an actinide's 5f bands are much changed by spin–orbit coupling and by correlation, which are left out, so the figures for any edge that is made of them are only a rough guide.", "The remaining notes are on the crystal's structure and ground state.", "A partly filled 5f shell has several states in r²SCAN, and a calculation can end in one that is up to 0.1 eV per atom above the lowest, with another gap and another ranking of the magnetic orders.", "The ground state's moments on neptunium are the spins alone, without the orbital moments that spin–orbit coupling brings. The real moments on neptunium, and their order, may be quite different, or they may vanish.", "r²SCAN puts the filled 5f levels of neptunium too high and the empty ones too low, so the real gap may be much wider than r²SCAN's.", "The ground state's band edges weren't searched for again with spin–orbit coupling, so its gap with that may be too wide. The ground state's two gaps alone don't show whether spin–orbit coupling has inverted the bands.", "With spin–orbit coupling a gap in r²SCAN+rVV10 is usually too narrow, unless the bands are inverted, so it needn't be nearer the real one than the gap without.", "r²SCAN+rVV10 can choose the wrong magnetic order, or give one to a crystal that really has none."], "caution": "Some of these results are doubtful; see the notes after them.", "structure": {"cell": {"a": 8.389, "c": 22.905}, "sites": [["Tl", "9d", 0.5, 0, 0.5], ["Bi", "9e", 0.5, 0, 0], ["Np", "3a", 0, 0, 0], ["Se", "6c", 0, 0, 0.2605], ["Se", "18h", 0.1614, 0.8386, 0.0708]], "relaxed_in": "r²SCAN+rVV10", "starting_structure": "a calculated one from the Alexandria database"}, "values": {"electron_mass_mₑ": 0.37, "electron_masses_by_direction_mₑ": {"in the ab plane": 0.4, "along c": 0.33}, "electron_density_of_states_mass_mₑ": 0.29, "effective_density_of_conduction_states_at_300_K_per_cm3": 3.9e+18, "distance_to_the_next_conduction_band_of_its_spin_eV": 0.11, "hole_mass_mₑ": 0.46, "hole_masses_by_direction_mₑ": {"in the ab plane": 0.4, "along c": 0.67}, "hole_density_of_states_mass_mₑ": 0.41, "effective_density_of_valence_states_at_300_K_per_cm3": 6.5e+18, "distance_to_the_next_valence_band_of_its_spin_eV": 0.06}, "ground_state": {"method": "r²SCAN+rVV10", "program": "dft", "energy_above_hull_meV_per_atom": 31, "magnetic_order": "antiferromagnetic", "kind_of_order_is_decided_in_this_method": false}, "notes_on_the_results": {"notes": ["Spin–orbit coupling, which is left out, takes much of r²SCAN+rVV10's gap, so the real masses may be far from these, and even several times lighter.", "The magnetic cell is twice as large as the crystal's primitive cell. That folds the bands, so the next band can be the same one, brought from another wavevector.", "The remaining notes are on the crystal's structure and ground state.", "The magnetic order is undecided, since the states that were compared may fill their orbitals differently. The spins lie 8.4 Å or more apart and hardly couple, so they would be paramagnetic at all but the lowest temperatures.", "An earlier run with moments ended about 14 meV per atom below the ground state that is given, in a state of the electrons that the final runs didn't find again. So the crystal's energy is probably too high by about that, and the differences between its magnetic orders are in doubt."]}, "run_times": {"this_property": ["r²SCAN+rVV10 single point with band energies, 6 runs (30 atoms, 54 k-points, spin-polarised): from 5.9 min (bands at 22 k-points) to 21 min (bands at 320 k-points) on 16 vCPUs (Intel Xeon), summing to 93 min.", "BoltzTraP2, band interpolation and Boltzmann transport (30 atoms, 20 bands, 646 irreducible k-points): 11 s on 4 vCPUs (AMD EPYC).", "Together these used 25 vCPU-hours."]}}